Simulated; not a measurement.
{"formula": "C10H6O6", "space_group": "C2/c", "property": "effective masses", "method": {"name": "r²SCAN+rVV10 without spin–orbit coupling or phonons, as the bare bands' conductivity masses, averaged over each edge's carriers at 300 K", "program": "The DFT code and BoltzTraP2 26.3.1"}, "notes": ["A carrier's mass is the harmonic mean over directions.", "The distance to the next band is the least at one k-point, among the states within 0.1 eV of the edge.", "Coordinates of k are in the reciprocal axes of the conventional cell.", "The remaining notes are on the crystal's structure and ground state.", "In a crystal of molecules, the gap in r²SCAN+rVV10 was typically 35 to 45% narrower than by G₀W₀ in our tests."], "structure": {"cell": {"a": 12.853, "b": 6.595, "c": 10.053, "beta": 96.89}, "sites": [["C", "8f", 0.0457, 0.0762, 0.2158], ["C", "8f", 0.0529, 0.2615, 0.5893], ["C", "8f", 0.0921, 0.066, 0.6411], ["C", "8f", 0.1861, 0.0237, 0.1064], ["C", "8f", 0.1899, 0.2129, 0.1588], ["H", "8f", 0.0643, 0.4394, 0.9392], ["H", "8f", 0.2417, 0.0471, 0.5488], ["H", "8f", 0.2439, 0.3374, 0.1578], ["O", "8f", 0.0428, 0.3095, 0.8898], ["O", "8f", 0.1048, 0.2479, 0.2248], ["O", "8f", 0.1074, 0.3693, 0.5246]], "relaxed_in": "r²SCAN+rVV10", "starting_structure": "a measured one from the Crystallography Open Database"}, "values": {"electron_mass_mₑ": 5.5, "electron_masses_by_direction_mₑ": {"at 13° from [10−1]": 3.5, "at 22° from the normal to the ab plane": 7.4, "along b": 8.1}, "electron_density_of_states_mass_mₑ": 6.6, "effective_density_of_conduction_states_at_300_K_per_cm3": 4.3e+20, "conduction_bottom_at": "near k = (0, 0.26, 0)", "distance_to_the_next_conduction_band_eV": 0.0, "hole_mass_mₑ": 4.7, "hole_masses_by_direction_mₑ": {"at 15° from c": 1.9, "at 15° from the normal to the bc plane": 9.8, "along b": 36}, "hole_density_of_states_mass_mₑ": 6.2, "effective_density_of_valence_states_at_300_K_per_cm3": 3.8e+20, "valence_top_at": "Γ", "distance_to_the_next_valence_band_eV": 0.1}, "ground_state": {"method": "r²SCAN+rVV10", "program": "dft", "energy_above_hull_meV_per_atom": 250, "magnetic_order": "none"}, "notes_on_the_results": {"notes": ["The remaining notes are on the crystal's structure and ground state.", "Its volume ends 8% smaller than in the measured structure from which it began. The calculation leaves out thermal and zero-point expansion."], "on_the_method": {"known_error": "We have no test on crystals of molecules or on bands as narrow as its electrons' and holes', whose masses depend strongly on the functional, and whose real carriers often hop as small polarons."}}, "run_times": {"this_property": ["r²SCAN+rVV10 single point with band energies, 6 runs (44 atoms, 24 k-points): from 5 s (bands at 1 k-point) to 28 s (bands at 320 k-points) on 16 vCPUs, summing to 2.0 min.", "BoltzTraP2, band interpolation and Boltzmann transport (44 atoms, 4 bands, 537 irreducible k-points): 4 s on 4 vCPUs (AMD EPYC).", "Together these used 32 vCPU-minutes."]}}